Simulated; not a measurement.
{"formula": "Bi2Cu2ScO4Te2", "space_group": "I4/mmm", "property": "electric field gradients and quadrupole couplings", "method": {"name": "r²SCAN+rVV10", "program": "dft", "known_error": "In our tests on 74 crystals, 83 quadrupole couplings of various elements lay typically 10% from the measured ones, and within 25% four times in five, though small ones can be far off."}, "notes": ["The gradients are for atoms at rest. Vzz is the tensor's principal value of largest size. A coupling is the size of eQVzz/h, for the isotope's tabulated quadrupole moment Q (Stone, IAEA, INDC(NDS)-0833, 2021, and for Bi arXiv:2503.19488). The gradients are calculated with harder PAW data than usual, which can change the gradients at elements other than Bi by about a tenth.", "Spin–orbit coupling is left out, which can move the gradients at and beside Bi and Te. In our tests it moved some heavy elements' by next to nothing, and Bi's in Bi₂Se₃ by over half."], "caution": "Some of these results are doubtful; see the notes after them.", "structure": {"cell": {"a": 3.806, "c": 26.287}, "sites": [["Bi", "4e", 0, 0, 0.4088], ["Cu", "4d", 0, 0.5, 0.25], ["Sc", "2a", 0, 0, 0], ["O", "8g", 0, 0.5, 0.0482], ["Te", "4e", 0, 0, 0.1833]], "relaxed_in": "r²SCAN+rVV10", "starting_structure": "a calculated one from the Alexandria database"}, "values": {"sites": {"Bi": {"Vzz_1e21_V_per_m2": -27.2, "asymmetry": 0.0, "Vzz_axis": "along c", "isotope": "209Bi", "quadrupole_coupling_size_MHz": 277, "highest_NQR_line_MHz": 46.2}, "Cu": {"Vzz_1e21_V_per_m2": 0.51, "asymmetry": 0.0, "isotope": "63Cu", "quadrupole_coupling_size_MHz": 2.71, "highest_NQR_line_MHz": 1.35}, "Sc": {"Vzz_1e21_V_per_m2": 0.39, "asymmetry": 0.0, "isotope": "45Sc", "quadrupole_coupling_size_MHz": 2.07, "highest_NQR_line_MHz": 0.444}, "O": {"Vzz_1e21_V_per_m2": 4.75, "asymmetry": 0.82, "isotope": "17O", "quadrupole_coupling_size_MHz": 2.94, "highest_NQR_line_MHz": 0.8}, "Te": {"Vzz_1e21_V_per_m2": -0.76, "asymmetry": 0.0}}}, "ground_state": {"method": "r²SCAN+rVV10", "program": "dft", "energy_above_hull_meV_per_atom": 25, "magnetic_order": "none"}, "notes_on_the_results": {"notes": ["By Löwdin's projections, Bi's p orbital along the axis of Vzz holds 0.72 electrons, and the two across it 0.57 each on average. These counts move charge from anions to cations, so they compare only between sites with like neighbours, and to about 0.03 electron. In our tests an imbalance of under 0.2 electron followed the gradient poorly.", "At Cu, Sc, O and Te, a coarser mesh of k-points may change the gradient by up to a quarter, or by 0.04 × 10²¹ V/m² where it is small.", "Where the asymmetry is near 1, Vzz's sign and axis say little.", "The remaining notes are on the crystal's structure and ground state.", "The ground state's Fermi level lies about 0.6 eV below a gap of about 0.4 eV, with 1 hole between them for every 11 atoms."]}, "run_times": {"this_property": ["r²SCAN+rVV10 single point with electric field gradients (11 atoms, 1,152 k-points, 800 eV cutoff): 37 s on 16 vCPUs (AMD EPYC).", "r²SCAN+rVV10 single point with electric field gradients (11 atoms, 484 k-points, 800 eV cutoff): 70 s on 4 vCPUs (AMD EPYC).", "r²SCAN+rVV10 single point (11 atoms, 484 k-points): 44 s on 4 vCPUs (AMD EPYC).", "Together these used 17 vCPU-minutes."]}}